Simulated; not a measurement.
{"formula": "K2TcCl6", "space_group": "Fm-3m", "property": "orbital make-up of the electronic states", "method": {"name": "r²SCAN+rVV10, with Löwdin's projections of the states", "program": "our DFT code", "known_error": "In our tests on 61 crystals, our DFT code and VASP agreed within 0.05 eV on a centre and 1 point on a share nine times in ten, but another choice of orbitals often changes a share by 10 to 60% of itself, and typically moves a centre by 0.1 eV, or by 0.3 for an early metal's d and 0.7 for a metal's p."}, "notes": ["Our DFT code projects the states on free atoms' orbitals, made orthogonal by Löwdin's method, and our own script averages over energy, so counts and shares are approximate.", "A shell's centre is the mean energy of the middle 80% of its filled states, over all its element's atoms, and its marks are the means around their 10% and 90% points. Its count includes its share of the bonds, so a formally empty shell has one too.", "Energies are from the valence-band top, and states are counted down to −12 eV, or −17 for K 3p and Cl 3p. A shell may have gaps between its marks, so its centre is a mean and needn't be a level. Weight in a distant band can pull a mark far out, and the centre too.", "The shares of the highest filled and the lowest empty state are means over any states that are degenerate with them. Those within 0.3 eV can differ, since a flatter band nearby can outweigh that state.", "The rest of the states lies in shells that aren't named, such as most elements' outer s, or in no orbital, as between the atoms. Most metals' empty p shells aren't projected on, so their neighbours' counts and shares take in part of that weight.", "The remaining notes are on the crystal's structure and ground state.", "Without a U, the gap in r²SCAN+rVV10 of a compound with moments on an open d shell can be several times too narrow.", "r²SCAN+rVV10 can choose the wrong magnetic order, or give one to a crystal that really has none."], "structure": {"cell": {"a": 9.712}, "sites": [["K", "8c", 0.25, 0.25, 0.25], ["Tc", "4a", 0, 0, 0], ["Cl", "24e", 0.2426, 0, 0]], "relaxed_in": "r²SCAN+rVV10", "starting_structure": "a calculated one from the Materials Project"}, "values": {"filled_shells": {"K 3p": {"electrons_per_atom": 6.0, "centre_eV": -12.11, "lower_mark_eV": -12.1, "upper_mark_eV": -12.1}, "Tc 4d": {"electrons_per_atom": 5.1, "centre_eV": -2.9, "lower_mark_eV": -4.3, "upper_mark_eV": -0.3}, "Cl 3p": {"electrons_per_atom": 5.5, "centre_eV": -2.19, "lower_mark_eV": -4.1, "upper_mark_eV": -0.8}}, "shares_within_0.3_eV_of_the_valence_band_top_percent": {"Cl 3p": 51, "Tc 4d": 48, "the rest": 1}, "shares_within_0.3_eV_of_the_conduction_band_bottom_percent": {"Tc 4d": 78, "Cl 3p": 19, "the rest": 3}, "shares_of_the_highest_filled_state_percent": {"Cl 3p": 53, "Tc 4d": 47, "the rest": 1}, "shares_of_the_lowest_empty_state_percent": {"Tc 4d": 81, "Cl 3p": 14, "the rest": 5}}, "ground_state": {"method": "r²SCAN+rVV10", "program": "our DFT code", "energy_above_hull_meV_per_atom": 0, "magnetic_order": "antiferromagnetic"}, "notes_on_the_results": {"notes": ["The highest energy at which K 3p holds most of the states is −12.05 eV, and the next band begins 7.30 eV above that."]}, "run_times": {"this_property": ["Our DFT code, r²SCAN+rVV10 single point with density of states (18 atoms, 48 k-points, 384-point k-mesh for the density of states, spin-polarised): 33 s on 16 vCPUs (AMD EPYC)."]}}